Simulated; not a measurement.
{"formula": "TlMoH2Cl8", "space_group": "P-1", "property": "magnetic ordering temperature, exchange couplings and magnons", "method": {"name": "r²SCAN+U+rVV10 (U = 2.7 eV on Mo) fit to collinear orders' energies, with a classical Monte Carlo", "program": "The DFT code and UppASD 6.0.2", "known_error": "On oxides and fluorides with a U it was mostly too low, and came within a quarter of the measured ordering temperature for 7 of 9 in our first test but only 1 of 11 in a second, where it gave 0.1 to 2 times the measured one, and it was far too high for a ferromagnetic iodide."}, "notes": ["These values belong to the calculated collinear order, which may well not be the real one, and another order would have others.", "The couplings are from the energies of collinear orders, with the relaxed crystal held. 14 runs were made, in cells of up to 24 atoms. The k-meshes have 36 to 45 points.", "The model leaves out anisotropy, which can hold a collinear order against a small gain.", "The Curie–Weiss temperature is much rougher than an ordering temperature, and can have the wrong sign where couplings compete.", "A coupling's neighbours are the number of such pairs that an atom of its first site has, on average.", "With the same couplings, quantum spins S would have mean-field and Curie–Weiss temperatures (S + 1)/S times as large as these classical ones.", "With a U the couplings and magnons may still be too strong. Classical spins order too low, which can hide that in the temperature.", "The values leave out spin–orbit coupling.", "The remaining notes are on the crystal's structure and ground state.", "r²SCAN+U+rVV10 can choose the wrong magnetic order, or give one to a crystal that really has none."], "caution": "Some of these results are doubtful; see the notes after them.", "structure": {"cell": {"a": 6.265, "b": 5.984, "c": 7.616, "alpha": 77, "beta": 84.68, "gamma": 79.66}, "sites": [["Tl", "1a", 0, 0, 0], ["Mo", "1g", 0, 0.5, 0.5], ["H", "2i", 0.4073, 0.3785, 0.1905], ["Cl", "2i", 0.2037, 0.1345, 0.5583], ["Cl", "2i", 0.3033, 0.6512, 0.3368], ["Cl", "2i", 0.1091, 0.5588, 0.7714], ["Cl", "2i", 0.4518, 0.2037, 0.1082]], "relaxed_in": "r²SCAN+U+rVV10 (U = 2.7 eV on Mo)", "starting_structure": "a calculated one from the Alexandria database"}, "values": {"curie_temperature_K": null, "mean_field_temperature_K": null, "curie_weiss_temperature_K": 9.7, "model_keeps_the_order": false, "magnon_bandwidth_meV": null, "mean_spins_with_what_they_induce_μB": {"Mo": 1.0}, "chief_couplings": [{"pair": "Mo–Mo", "distance_Å": 5.98, "neighbours": 2, "J_meV": 1.15}, {"pair": "Mo–Mo", "distance_Å": 6.26, "neighbours": 2, "J_meV": 0.09}, {"pair": "Mo–Mo", "distance_Å": 7.62, "neighbours": 2, "J_meV": -0.04}, {"pair": "Mo–Mo", "distance_Å": 7.85, "neighbours": 2, "J_meV": 0.06}, {"pair": "Mo–Mo", "distance_Å": 8.56, "neighbours": 2, "J_meV": -0.03}, {"pair": "Mo–Mo", "distance_Å": 9.4, "neighbours": 2, "J_meV": 0.01}]}, "ground_state": {"method": "r²SCAN+U+rVV10", "program": "dft", "energy_above_hull_meV_per_atom": 73, "magnetic_order": "ferromagnetic"}, "notes_on_the_results": {"notes": ["They are fitted to E = −Σ J e·e over pairs of unit vectors, so a positive J favours parallel spins. There are 6 couplings, out to 9.4 Å, which take in those of longer bonds. The fit has no separate term for one bond within that reach, at 9.41 Å, so its coupling is either missing or taken in by others. The fit misses the energies by 0.01 meV per spin, where those energies span 2.6 meV per spin. One of the orders lies 0.11 meV per spin below the calculated order.", "All of one atom's couplings add up to: Mo +2.52 meV.", "Cooled in UppASD, the model ends in another collinear order, 0.11 meV per spin below this order. That gain is 7.7% of the cooled state's energy. In that state the Mo–Mo pairs at 7.62 Å that are parallel in this order have a mean cosine of −1.00, and the Mo–Mo pairs at 8.56 Å that are parallel in this order have a mean cosine of −1.00.", "In a classical Monte Carlo (UppASD) the cooled state orders at 4.9 K, against 11 K in mean field. Since that state isn't the collinear order that was calculated, neither of its temperatures is given as a value.", "The remaining notes are on the crystal's structure and ground state.", "The crystal's relaxation moved far from the starting structure.", "The crystal's strongest bonds, judged by their lengths, formed chains before its relaxation, and now form a three-dimensional network.", "The gap in r²SCAN+U+rVV10 may be too narrow, but a U on Mo or W can also open a gap in a crystal that is really a metal."]}, "run_times": {"this_property": ["r²SCAN+U+rVV10 single point, 14 runs (24 atoms, spin-polarised): from 11 s (40 k-points) to 28 s (36 k-points) on 16 vCPUs, summing to 5.1 min.", "UppASD, classical Heisenberg Monte Carlo temperature scan with the model's ground state (1 spin and 6 couplings per cell, supercells of some thousands of spins): 21 s on 16 vCPUs (AMD EPYC).", "Together these used 87 vCPU-minutes."]}}